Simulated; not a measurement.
{"formula": "PtGeTe", "space_group": "Pca2_1", "property": "electric field gradients and quadrupole couplings", "method": {"name": "r²SCAN", "program": "dft", "known_error": "In our tests on 74 crystals, 83 quadrupole couplings of various elements lay typically 10% from the measured ones, and within 25% four times in five, though small ones can be far off."}, "notes": ["The gradients are for atoms at rest. Vzz is the tensor's principal value of largest size. A coupling is the size of eQVzz/h, for the isotope's tabulated quadrupole moment Q (Stone, IAEA, INDC(NDS)-0833, 2021).", "Spin–orbit coupling is left out, which can move the gradients at and beside Pt and Te. In our tests it moved some heavy elements' by next to nothing, and Bi's in Bi₂Se₃ by over half."], "caution": "The crystal's structure or ground state is in some doubt; see the notes after the results.", "structure": {"cell": {"a": 6.292, "b": 6.343, "c": 6.278}, "sites": [["Pt", "4a", 0.0151, 0.2299, 0], ["Ge", "4a", 0.1254, 0.1173, 0.3688], ["Te", "4a", 0.1194, 0.6372, 0.1133]], "relaxed_in": "r²SCAN", "starting_structure": "a calculated one from the Alexandria database"}, "values": {"sites": {"Pt": {"Vzz_1e21_V_per_m2": null}, "Ge": {"Vzz_1e21_V_per_m2": 12.4, "asymmetry": 0.18, "Vzz_axis": "towards a neighbouring Te", "isotope": "73Ge", "quadrupole_coupling_size_MHz": 58.9, "highest_NQR_line_MHz": 9.79}, "Te": {"Vzz_1e21_V_per_m2": -6.6, "asymmetry": 0.31}}}, "ground_state": {"method": "r²SCAN", "program": "dft", "energy_above_hull_meV_per_atom": 14, "magnetic_order": "none"}, "notes_on_the_results": {"notes": ["In 10²¹ V/m², Vzz comes out as +5.09 (asymmetry 0.54) at Pt. That isn't given as a value, since it's what is left of large parts that cancel, on which our codes have disagreed.", "By Löwdin's projections, Ge's p orbital along the axis of Vzz holds 0.72 electrons, and the two across it 0.95 each on average. These counts move charge from anions to cations, so they compare only between sites with like neighbours, and to about 0.03 electron. In our tests such counts followed large changes of a gradient, but not always those of about 10%.", "The remaining notes are on the crystal's structure and ground state.", "The crystal lies 14 meV per atom above another structure of this formula, one built by analogy with a form of PtSiTe, in space group Pbca.", "Without spin–orbit coupling, a narrow gap in r²SCAN of a compound of Sb, Te, Hg or Tl can be too wide as well as too narrow."]}, "run_times": {"this_property": ["r²SCAN single point with electric field gradients (12 atoms, 150 k-points): 27 s on 4 vCPUs (AMD EPYC).", "r²SCAN single point (12 atoms, 150 k-points): 31 s on 4 vCPUs (AMD EPYC).", "Together these used 3.9 vCPU-minutes."]}}